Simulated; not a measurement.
{"formula": "BaNi2Rh", "space_group": "R-3m", "property": "relaxed structure and formation energy", "method": {"name": "r²SCAN", "program": "dft", "known_error": "On magnetic metals in our tests, it missed measured formation enthalpies by 0.08 eV per atom and volumes by 2% on average. Its competing phases and elements may have used any of our builds. Put on one zero, their energies agreed within 0.13 meV per atom in nine of ten, but about one magnetic run in fifty ended in another state."}, "notes": ["A learned potential took the relaxation's first steps, and DFT finished it. No distortion of lower symmetry was looked for, except any that an order of spins or orbitals brings, so the crystal may be unstable against one.", "The hull is built from a list of measured and predicted phases of these elements, in the same method. Most of those were relaxed by a learned potential and then loosely by DFT, which in a few left the potential's cell as it was.", "In our tests the cohesive energies of 22 transition metals missed by 0.4 eV per atom on average, and a compound carries its elements' errors in proportion.", "The states at the Fermi level are averaged over about 0.1 eV.", "The formation energy is relative to bcc Ba, ferromagnetic fcc Ni and fcc Rh.", "Our list of phases has no other structure of this formula, so none was compared."], "caution": "Some of these results are doubtful; see the notes after them.", "structure": {"cell": {"a": 4.2, "c": 16.181}, "sites": [["Ba", "3a", 0, 0, 0], ["Ni", "6c", 0, 0, 0.181], ["Rh", "3b", 0, 0, 0.5]], "relaxed_in": "r²SCAN", "before_relaxation": {"source": "a calculated one from the Alexandria database", "space_group": "R-3m", "cell": {"a": 4.253, "c": 16.321}, "sites": [["Ba", "3a", 0, 0, 0], ["Ni", "6c", 0, 0, 0.1825], ["Rh", "3b", 0, 0, 0.5]]}}, "values": {"formation_energy_eV_per_atom": -0.066, "energy_above_hull_meV_per_atom": 45, "cohesive_energy_eV_per_atom": 4.26, "band_gap_eV": 0.0, "states_at_fermi_level_per_eV_per_atom": 1.43, "unenhanced_sommerfeld_coefficient_mJ_per_K2_per_mol_of_atoms": 3.37, "density_g_per_cm3": 7.21, "volume_Å3_per_atom": 20.6, "magnetic_order": "antiferromagnetic", "kind_of_order_is_decided_in_this_method": false, "net_moment_μB_per_formula_unit": 0.0, "dimensions_of_bonding": 3, "is_polar": false, "nearest_neighbours_Å": {"Ni–Rh": 2.44, "Ba–Ni": 2.93}, "neighbours": {"Ba": "8 Ni (2 at 2.93 and 6 at 3.46 Å, the nearest two 180° apart) and 6 Rh at 3.63 Å", "Ni": "3 Rh at 2.44 Å, 3 Ni at 2.47 Å and 4 Ba (1 at 2.93 and 3 at 3.46 Å)", "Rh": "6 Ni at 2.44 Å and 6 Ba at 3.63 Å [distorted icosahedron]"}, "lowest_mixture_of_other_formulas": [{"formula": "BaRh", "space_group": "R-3m", "share_of_atoms": 0.5, "formation_energy_eV_per_atom": -0.223, "structure_is_from": "Alexandria"}, {"formula": "Ni", "share_of_atoms": 0.5}], "energy_above_that_mixture_meV_per_atom": 45}, "notes_on_the_results": {"notes": ["The relaxed crystal is itself among the listed phases, one from Alexandria.", "The magnetic order is undecided, since the lowest states are too close to rank with confidence. DFT often gives a metal weak moments that the real one lacks, so this one's may not be real."]}, "run_times": {"relaxation_and_ground_state": ["The learned potential PET-OMat, first guess at the structure, which DFT may not use (4 atoms): 9 s on 4 vCPUs (AMD EPYC).", "r²SCAN single point, 9 runs: from 7 s (4 atoms, 675 k-points, light settings) to 16 s (8 atoms, 392 k-points, spin-polarised, light settings) on 4 vCPUs (AMD EPYC), summing to 1.8 min.", "r²SCAN single point, 5 runs (8 atoms, spin-polarised): from 9 s (350 k-points, light settings) to 18 s (1,600 k-points) on 16 vCPUs (AMD EPYC), summing to 59 s.", "r²SCAN relaxation (4 atoms, 500 k-points, spin-polarised, 5 steps): 24 s on 4 vCPUs (AMD EPYC).", "r²SCAN relaxation, 2 runs (4 atoms, spin-polarised, 5 steps): 23 s (2,560 k-points) and 32 s (3,200 k-points) on 16 vCPUs (AMD EPYC).", "r²SCAN single point with band energies (8 atoms, 1,600 k-points, bands at 144 k-points, spin-polarised): 28 s on 16 vCPUs (AMD EPYC).", "Together these used 47 vCPU-minutes."]}}